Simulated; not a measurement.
{"formula": "Tl8NpS6", "space_group": "R-3", "property": "one free layer's structure and bands, and the energy to peel it off the crystal", "method": {"name": "r²SCAN+rVV10, with HSE06 for the gap that is marked so", "program": "dft", "known_error": "Layers with moments or a Hubbard U are all but untested against measurement, and in our tests of r²SCAN+rVV10 on others its exfoliation energies lay within the wide scatter of measurements for three crystals and 35% under the one measurement for a fourth, the gaps of 11 monolayers were on average a fifth narrower than tunnelling spectra give on a substrate (which itself narrows them), and the ionisation energies of three dichalcogenides were within 0.15 eV of the usual values on a substrate, so that with the narrow gaps their affinities came out 0.4 to 0.6 eV too large, while wide-gap BN's ionisation energy was 1.5 eV too small. Those tests were all without HSE06."}, "notes": ["The gap is called direct or indirect in the zone of the layer's magnetic cell.", "X lies along the layer's a, and Y along its b.", "The f electrons may fill other orbitals in each run in HSE06, which isn't checked, so those gaps are less sure.", "The layer's values leave out spin–orbit coupling, which can narrow a gap by up to about 1 eV, and move its edges, where they have Tl or Np states.", "The free layer keeps the order of spins that it has within the crystal, and no other was tried.", "The layer was relaxed with about 14 Å of vacuum between its images, keeping its symmetry, and wasn't tested for distortions or unstable vibrations. Its cell is converged to about 0.3% by its stress, with any steps made between relaxations in fixed cells.", "The space group and the ground state are the bulk crystal's, as are the sizes of the errors in the later notes, though their warnings about the method hold for the layer too.", "The remaining notes are on the crystal's structure and ground state.", "A partly filled 5f shell has several states in r²SCAN, and a calculation can end in one that is up to 0.1 eV per atom above the lowest, with another gap and another ranking of the magnetic orders.", "The ground state's moments on neptunium are the spins alone, without the orbital moments that spin–orbit coupling brings. The real moments on neptunium, and their order, may be quite different, or they may vanish.", "r²SCAN puts the filled 5f levels of neptunium too high and the empty ones too low, so the real gap may be much wider than r²SCAN's.", "r²SCAN+rVV10 can choose the wrong magnetic order, or give one to a crystal that really has none."], "caution": "Some of these results are doubtful; see the notes after them.", "structure": {"free_layer": {"layer_group_in_its_standard_setting": "p-31m", "cell": {"a": 7.366, "b": 12.734, "gamma": 90.0}, "columns": ["element", "x", "y", "height_Å", "moment_within_its_sphere_μB"], "atoms": [["Tl", 0.3275, 0.3268, -3.274, 0.0], ["Tl", 0.3275, 0.6732, -3.274, 0.0], ["Tl", 0.8275, 0.1732, -3.274, 0.0], ["Tl", 0.8275, 0.8268, -3.274, 0.0], ["Tl", 0.3464, 0.0, -3.272, 0.0], ["Tl", 0.8464, 0.5, -3.272, 0.0], ["Tl", 0.0, 0.3335, 0.0, 0.0], ["Tl", 0.0, 0.6665, 0.0, 0.0], ["Tl", 0.5, 0.1665, 0.0, 0.0], ["Tl", 0.5, 0.8335, 0.0, 0.0], ["Tl", 0.1536, 0.5, 3.272, 0.0], ["Tl", 0.6536, 0.0, 3.272, 0.0], ["Tl", 0.1725, 0.1732, 3.274, 0.0], ["Tl", 0.1725, 0.8268, 3.274, 0.0], ["Tl", 0.6725, 0.3268, 3.274, 0.0], ["Tl", 0.6725, 0.6732, 3.274, 0.0], ["Np", 0.0, 0.0, 0.0, -2.98], ["Np", 0.5, 0.5, 0.0, 2.98], ["S", 0.2081, 0.5, -1.671, -0.03], ["S", 0.7081, 0.0, -1.671, 0.03], ["S", 0.1464, 0.1463, -1.669, 0.03], ["S", 0.1464, 0.8537, -1.669, 0.03], ["S", 0.6464, 0.3537, -1.669, -0.03], ["S", 0.6464, 0.6463, -1.669, -0.03], ["S", 0.3536, 0.3537, 1.669, -0.03], ["S", 0.3536, 0.6463, 1.669, -0.03], ["S", 0.8536, 0.1463, 1.669, 0.03], ["S", 0.8536, 0.8537, 1.669, 0.03], ["S", 0.2919, 0.0, 1.671, 0.03], ["S", 0.7919, 0.5, 1.671, -0.03]], "relaxed_in": "r²SCAN+rVV10"}, "bulk_crystal": {"cell": {"a": 7.421, "c": 27.351}, "sites": [["Tl", "6c", 0, 0, 0.3307], ["Tl", "18f", 0.004, 0.3196, 0.2154], ["Np", "3a", 0, 0, 0], ["S", "18f", 0.0184, 0.3001, 0.0603]], "relaxed_in": "r²SCAN+rVV10", "starting_structure": "a calculated one from the Alexandria database"}}, "values": {"exfoliation_energy_meV_per_Å2": 23.8, "exfoliation_energy_meV_per_atom": 76, "layer_band_gap_eV": 1.23, "layer_gap_is_direct": null, "layer_least_direct_gap_eV": 1.24, "layer_least_direct_gap_at": "S", "layer_band_gap_hse06_eV": 1.96, "layer_ionisation_energy_eV": 4.21, "layer_electron_affinity_eV": 2.98, "layer_magnetic_order": "antiferromagnetic", "layer_thickness_between_outermost_nuclei_Å": 6.55, "layer_strain_when_freed_percent": {"least": -0.9, "greatest": -0.7}, "layer_spacing_in_the_crystal_Å": 9.12, "shortest_contact_between_layers_Å": 3.59}, "ground_state": {"method": "r²SCAN+rVV10", "program": "dft", "energy_above_hull_meV_per_atom": 31, "magnetic_order": "antiferromagnetic"}, "notes_on_the_results": {"notes": ["The layer's gap comes out indirect, with its valence top at S and its conduction bottom at X, but by under 0.1 eV, too little for the method to settle.", "In HSE06, by the DFT code, at the same positions and without spin–orbit coupling, the layer's gap is 1.96 eV. The crystal's gap in HSE06 is 1.75 eV.", "In the DFT code's r²SCAN+rVV10, the layer's gap is 1.16 eV with spin–orbit coupling and 1.08 eV without. These runs didn't find the layer's own gap again, even without the coupling. The run with the coupling was started with the spins along the layer's normal.", "A gap from a run that may have left the layer's own state isn't given as a value.", "The cell given is the layer's magnetic one, with 2 times the area of its chemical cell.", "The layer keeps about the crystal's gap, which suggests that its f electrons fill the same orbitals. If they don't, the exfoliation energy may be far off.", "The shortest contact between the crystal's layers is Tl–Tl, which may be partly a chemical bond, unlike those in the van der Waals crystals of our tests."]}, "run_times": {"this_property": ["r²SCAN+rVV10 single point, 12 runs (30 atoms, spin-polarised): from 2.7 min (18 k-points) to 17 min (6 k-points, cell with vacuum) on 16 vCPUs, summing to 69 min.", "r²SCAN+rVV10 relaxation in a fixed cell, 5 runs (30 atoms, 6 k-points, spin-polarised, cell with vacuum): from 5.1 min (5 steps) to 25 min (4 steps) on 16 vCPUs, summing to 64 min.", "r²SCAN+rVV10 single point with band energies, 5 runs (30 atoms, spin-polarised, cell with vacuum): from 3.5 min (4 k-points, bands at 12 k-points) to 16 min (6 k-points, bands at 43 k-points) on 16 vCPUs (Intel Xeon), summing to 41 min.", "HSE06 single point with band energies, 4 runs (30 atoms, bands at 3 k-points, spin-polarised): from 20 min (8 k-points) to 98 min (4 k-points, cell with vacuum) on 32 vCPUs (Intel Xeon), summing to 3.5 h.", "PBEsol+U single point, 4 runs (30 atoms, spin-polarised): from 50 s (2 k-points, cell with vacuum) to 11 min (4 k-points) on 4 vCPUs (Intel Xeon), summing to 16 min.", "PBEsol+U search for the lowest filling of the orbitals, 2 runs (30 atoms, spin-polarised, light settings): 11 min (4 k-points) and 14 min (2 k-points, cell with vacuum) on 4 vCPUs (Intel Xeon).", "r²SCAN+rVV10+SOC single point with band energies (30 atoms, 4 k-points, bands at 12 k-points, cell with vacuum): 24 min on 16 vCPUs (Intel Xeon).", "Together these used 169 vCPU-hours."]}}